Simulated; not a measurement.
{"formula": "Na2InGaTe4", "space_group": "I-4", "property": "refractive index and optical absorption", "method": {"name": "r²SCAN+rVV10 by independent particles, moved to HSE06's gap, without excitons, local fields, phonons or spin–orbit coupling", "program": "dft", "known_error": "In our tests on 54 crystals with direct gaps over 1.2 eV, it missed the refractive index measured below the gap by 3% on average, while Abbe numbers were about a quarter too high, and absorption near the edge was often only half the measured."}, "notes": ["If p, d or f levels of Te form a band edge, spin–orbit coupling mixes them, which can shrink the spread between polarisations.", "The onsets share the error of HSE06's gap. In our tests on 150 semiconductors to which it gave 1 to 4 eV, HSE06 missed the measured gap by 0.3 eV on average, and was up to about 1 eV too narrow in ionic ones.", "The remaining notes are on the crystal's structure and ground state.", "The gap in r²SCAN+rVV10 is typically 20 to 30% too narrow, by our tests.", "With spin–orbit coupling a gap in r²SCAN+rVV10 is usually too narrow, so it needn't be nearer the real one than the gap without."], "caution": "Some of these results are doubtful; see the notes after them.", "structure": {"cell": {"a": 7.228, "c": 10.73}, "sites": [["Na", "2a", 0, 0, 0], ["Na", "2c", 0, 0.5, 0.25], ["In", "2b", 0, 0, 0.5], ["Ga", "2d", 0, 0.5, 0.75], ["Te", "8g", 0.2067, 0.2626, 0.6299]], "relaxed_in": "r²SCAN+rVV10", "starting_structure": "a calculated one from the Alexandria database"}, "values": {"refractive_index_at_long_wavelengths": 2.49, "electronic_permittivity": 6.21, "refractive_index_at_589_nm": 2.8, "refractive_index_at_589_nm_by_polarisation": {"across c": 2.81, "along c": 2.78}, "birefringence_at_long_wavelengths": 0.089, "birefringence_at_589_nm": 0.025, "abbe_number": null, "onset_of_direct_absorption_at_1_per_μm_eV": 2.37, "onset_above_band_gap_eV": 0.15, "onset_of_direct_absorption_at_10_per_μm_eV": 2.96, "direct_absorption_at_589_nm_per_μm": 0, "efficiency_of_an_ideal_solar_cell_0.5_μm_thick_by_direct_absorption_percent": 14.4}, "ground_state": {"method": "r²SCAN+rVV10", "program": "dft", "energy_above_hull_meV_per_atom": 24, "magnetic_order": "none"}, "notes_on_the_results": {"notes": ["Every transition is moved up by 0.35 eV, which makes the least direct gap 2.21 eV, as in HSE06. That is also its band gap.", "The transition across r²SCAN+rVV10's least direct gap, at Γ, is allowed: its Kane energy 2|p|²/m is 2.64 eV, as a mean over polarisations (0.00 across c and 7.9 along c).", "Some polarisation reaches 1 per μm at 2.23 eV, and at 2.69 eV all of them do, a spread of 0.45 eV. By axis, it is first reached at 2.69 eV across c and 2.23 eV along c.", "Up to 9 eV, the mean ε₂, smoothed by 0.1 eV, has peaks of 8.5 at 3.4 eV, 8.0 at 4.3 eV and 9.7 at 5.6 eV.", "The mean index rises by 0.3328 from 656 to 486 nm, for an Abbe number of 5.4, which doesn't count, since the crystal absorbs at or near those wavelengths.", "Sunlight (AM1.5G) offers 10.4 mA/cm² above the band gap of 2.21 eV, of which a film 500 nm thick on a mirror, with no reflection at its front, absorbs 8.2. With only the radiative loss of a perfect absorber with that gap, a film's efficiency would be 14.4%.", "Spin–orbit coupling, which is left out, narrows the least direct gap by 0.20 eV, and may move the onsets by as much. The absorption at 589 nm could then be much stronger."]}, "run_times": {"this_property": ["HSE06 single point with band energies (8 atoms, 4×4×4 k-mesh, bands at 2 k-points): 39 s on 16 vCPUs (Intel Xeon).", "r²SCAN+rVV10 single point with independent-particle optics (8 atoms, 4×4×4 k-mesh, 103 bands, k·p interpolation between the k-points): 65 s on 4 vCPUs (Intel Xeon).", "r²SCAN+rVV10 single point with independent-particle optics (8 atoms, 4×4×4 k-mesh, 1 k-point for the optics, 17 empty bands): 58 s on 4 vCPUs (Intel Xeon).", "Together these used 19 vCPU-minutes."]}}